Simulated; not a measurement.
{"formula": "CaAsF5", "space_group": "P2_1/c", "property": "orbital make-up of the electronic states", "method": {"name": "r²SCAN, with Löwdin's projections of the states", "program": "our DFT code", "known_error": "In our tests on 61 crystals, our DFT code and VASP agreed within 0.05 eV on a centre and 1 point on a share nine times in ten, but another choice of orbitals often changes a share by 10 to 60% of itself, and typically moves a centre by 0.1 eV, or by 0.3 for an early metal's d and 0.7 for a metal's p."}, "notes": ["Our DFT code projects the states on free atoms' orbitals, made orthogonal by Löwdin's method, and our own script averages over energy, so counts and shares are approximate.", "A shell's centre is the mean energy of the middle 80% of its filled states, over all its element's atoms, and its marks are the means around their 10% and 90% points. Its count includes its share of the bonds, so a formally empty shell has one too.", "What a shell has below the lowest energy that is counted, as in the 2s bands of N, O and F, is left out, so its count can be short.", "Energies are from the valence-band top, and states are counted down to −12 eV, or −17 for As 4s. A shell may have gaps between its marks, so its centre is a mean and needn't be a level. Weight in a distant band can pull a mark far out, and the centre too.", "The shares of the highest filled and the lowest empty state are means over any states that are degenerate with them. Those within 0.3 eV can differ, since a flatter band nearby can outweigh that state.", "The rest of the states lies in shells that aren't named, such as most elements' outer s, or in no orbital, as between the atoms. Most metals' empty p shells aren't projected on, so their neighbours' counts and shares take in part of that weight.", "The empty d shell of Ca is projected on for the shares, and not for the counts.", "The d shell of Ca is wide enough to take in part of the neighbours' states, so its weight in the filled states can be too high.", "The remaining notes are on the crystal's structure and ground state.", "The gap of a halide in r²SCAN is typically 25 to 35% too narrow, by our tests."], "caution": "The crystal's structure or ground state is in some doubt; see the notes after the results.", "values": {"filled_shells": {"As 4s": {"electrons_per_atom": 1.6, "centre_eV": -6.29, "lower_mark_eV": -9.8, "upper_mark_eV": -0.2}, "As 4p": {"electrons_per_atom": 1.3, "centre_eV": -4.22, "lower_mark_eV": -5.8, "upper_mark_eV": -0.6}, "F 2p": {"electrons_per_atom": 5.6, "centre_eV": -2.75, "lower_mark_eV": -5.5, "upper_mark_eV": -0.7}}, "shares_within_0.3_eV_of_the_valence_band_top_percent": {"F 2p": 70, "As 4s": 20, "As 4p": 8, "Ca 3d": 1, "the rest": 2}, "shares_within_0.3_eV_of_the_conduction_band_bottom_percent": {"As 4p": 71, "F 2p": 16, "Ca 3d": 3, "the rest": 10}, "shares_of_the_highest_filled_state_percent": {"F 2p": 70, "As 4s": 19, "As 4p": 9, "Ca 3d": 1, "the rest": 1}, "shares_of_the_lowest_empty_state_percent": {"As 4p": 71, "F 2p": 16, "Ca 3d": 3, "the rest": 10}}, "structure": {"cell": {"a": 4.338, "b": 11.532, "c": 8.265, "beta": 104.35}, "sites": [["Ca", "4e", 0.0941, 0.2604, 0.4483], ["As", "4e", 0.428, 0.0032, 0.7694], ["F", "4e", 0.1641, 0.1904, 0.2106], ["F", "4e", 0.2056, 0.5894, 0.1054], ["F", "4e", 0.4096, 0.6557, 0.56], ["F", "4e", 0.06, 0.0574, 0.8003], ["F", "4e", 0.4321, 0.1073, 0.6138]], "relaxed_in": "r²SCAN", "starting_structure": "a calculated one from the Alexandria database"}, "ground_state": {"method": "r²SCAN", "program": "our DFT code", "energy_above_hull_meV_per_atom": 95, "magnetic_order": "none"}, "notes_on_the_results": {"notes": ["The remaining notes are on the crystal's structure and ground state.", "The crystal's relaxation moved far from the starting structure.", "Another structure of this formula, one built by analogy with a form of CaSbF₅, in space group P2_1/c too but with its atoms arranged differently, lies 24 meV per atom below the crystal."]}, "run_times": {"this_property": ["Our DFT code, r²SCAN single point with density of states, 2 runs (28 atoms, 54 k-points, 455-point k-mesh for the density of states): 77 to 78 s each on 16 vCPUs (Intel Xeon).", "Of these, the runs added for the analysis of the shells (methods run: r²SCAN) used 21 vCPU-minutes.", "Of these, the runs added for the analysis of the band edges (methods run: r²SCAN) used 21 vCPU-minutes.", "A calculation may also rest on runs that weren't added for it."]}}